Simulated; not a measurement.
{"formula": "NaCa2NpO6", "space_group": "R3", "property": "spin–orbit splittings at the band edges", "method": {"name": "r²SCAN with spin–orbit coupling", "program": "dft", "known_error": "In our tests on 11 semiconductors with no atom heavier than tellurium, r²SCAN's split-off energies were typically 5% under the measured ones (in Carrier and Wei, arXiv:cond-mat/0403409), while its gaps are usually too narrow, and its spin splittings have had only one test against measurement (Sakano et al., arXiv:1205.3005)."}, "notes": ["The bands, and so the gap, were made self-consistent with spin–orbit coupling, with no atom moved.", "Coordinates of k are in the reciprocal axes of the conventional cell.", "The remaining notes are on the crystal's structure and ground state.", "Where empty 5f levels set the gap, that in r²SCAN can be far narrower than a hybrid functional's, and we haven't tested it against measurement.", "With spin–orbit coupling a gap in r²SCAN is usually too narrow, so it needn't be nearer the real one than the gap without."], "caution": "Some of these results are doubtful; see the notes after them.", "values": {"r²SCAN_gap_without_the_coupling_eV": 1.53, "r²SCAN_gap_with_the_coupling_eV": 1.19, "valence_top_at": "near k = (0.1, −0.06, 1.48)", "conduction_bottom_at": "near k = (0.08, 0.29, 0.29)", "valence_spin_splitting_meV": 48, "valence_spin_splitting_coefficient_α_eV_Å": 0.23, "conduction_spin_splitting_meV": 32}, "structure": {"cell": {"a": 5.788, "c": 14.917}, "sites": [["Na", "3a", 0, 0, 0], ["Ca", "3a", 0, 0, 0.2147], ["Ca", "3a", 0, 0, 0.7275], ["Np", "3a", 0, 0, 0.5142], ["O", "9b", 0.0101, 0.7337, 0.5979], ["O", "9b", 0.0546, 0.3472, 0.1117]], "relaxed_in": "r²SCAN", "starting_structure": "a calculated one from the Alexandria database"}, "ground_state": {"method": "r²SCAN", "program": "dft", "energy_above_hull_meV_per_atom": 53, "magnetic_order": "none"}, "notes_on_the_results": {"notes": ["r²SCAN's gap with the coupling, 1.19 eV, is well under HSE06's with spin–orbit coupling, 2.89, which can make the spin splittings many times too large.", "Without the coupling, the valence edge at the zone-boundary point k = (0, 0, 1.5) has three levels within 179 meV. With it, the second pair of levels there lies 116 meV lower than the first, and the third 800 meV lower. The closest fit to one threefold level has a split-off energy of 728 meV. That doesn't count as a value, since without the coupling another level lies 425 meV lower, and the coupling here may be strong enough to mingle the two.", "Without the coupling, the conduction edge isn't a threefold level that lies clear of the other bands, so it gets no split-off energy.", "Spins at the valence edge: the band's two branches lie 48 meV apart. The edge lies 0.114 Å⁻¹ from the zone-boundary point k = (0, 0, 1.5), where time reversal makes them meet, and 13 meV higher than the band there. Near that point they part by 2αk, with a linear coefficient α of 0.23 eV Å across [0 0 1] and 0.10 along it. The spins point towards the point or away from it, in a radial pattern, one way where k lies along [0 0 1] and the other way where it lies across that. Their component along any one axis makes up at most 48% of their squared length, with each direction of k weighted by its splitting squared. Rashba's pattern makes up 13% of the spins' squared length, with the same weights.", "Spins at the conduction edge: the band's two branches lie 32 meV apart. The edge is a valley away from the k-points at which time reversal makes them meet, so it has no linear coefficient. Of such points the band comes nearest to the edge at the zone-boundary point k = (0, 0, 1.5), 12 meV higher, near which its branches part by 2αk, with α of 0.05 eV Å along [0 0 1] and next to nothing across it."]}, "run_times": {"this_property": ["r²SCAN+SOC single point with band energies (10 atoms, 4×4×4 k-mesh, with a search for the band edges over many further k-points): 57 s on 16 vCPUs (AMD EPYC)."]}}